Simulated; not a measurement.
{"formula": "C12H6MnN2O4", "space_group": "C2/c", "property": "infrared spectrum", "method": {"name": "r²SCAN+rVV10, from the harmonic vibrations at Γ and the Born charges, with those charges from Berry phases, and with the electronic permittivity in HSE06", "program": "dft", "known_error": "In our tests of r²SCAN on 200 measured infrared and Raman lines of 41 crystals, half of the frequencies were within 1.6% and nine in ten within 7%, soft ones worst, but no intensity was compared with a measurement; none of those tests was on a magnet."}, "notes": ["In our tests HSE06's electronic permittivity was 5% below the measured one in MnO, and 7 to 25% below PBEsol+U's in four oxides.", "By symmetry, the optical modes are 37Ag + 38Bg, seen in Raman spectra alone; and 36Au + 36Bu, seen in infrared spectra alone.", "Only a few kinds of bond are examined in naming a mode's motion, so it may also stretch others.", "The lines are at their harmonic, transverse frequencies. Stability away from Γ wasn't calculated. Intensities are areas, averaged over directions and for a mole of the formula as it's written. A relative one has the largest as 100, and is null where symmetry forbids the line. Brackets give the direction of the field that is absorbed. Only the main shares of the kinetic energy are given.", "Harmonic stretches of bonds to H lie several per cent above the real ones.", "The remaining notes are on the crystal's structure and ground state.", "Without a U, the gap in r²SCAN+rVV10 of a compound with moments on an open d shell can be several times too narrow.", "r²SCAN+rVV10 can choose the wrong magnetic order, or give one to a crystal that really has none."], "caution": "Some of these results are doubtful; see the notes after them.", "values": {"infrared_active_lines": 72, "strongest_line_cm-1": 1576, "its_intensity_km_per_mol": 1543, "total_intensity_km_per_mol": 6049, "highest_polar_longitudinal_frequency_cm-1": 3209, "lines": [{"frequency_cm-1": 32, "symmetry": "Bg", "relative_intensity": null, "raman_active": true, "kinetic_energy": "O 47%, C 34%"}, {"frequency_cm-1": 67, "symmetry": "Bg", "relative_intensity": null, "raman_active": true, "kinetic_energy": "C 36%, Mn 29%, O 21%"}, {"frequency_cm-1": 67, "symmetry": "Ag", "relative_intensity": null, "raman_active": true, "kinetic_energy": "C 50%, O 21%, Mn 16%", "motion": "shifts C₁₂H₆O₄N₂ groups"}, {"frequency_cm-1": 81, "symmetry": "Au (∥ b)", "relative_intensity": 0, "raman_active": false, "kinetic_energy": "C 76%"}, {"frequency_cm-1": 90, "symmetry": "Bu (⊥ b)", "relative_intensity": 0, "raman_active": false, "kinetic_energy": "C 42%, O 33%, Mn 18%", "motion": "turns C₁₂H₆O₄N₂ groups"}, {"frequency_cm-1": 101, "symmetry": "Ag", "relative_intensity": null, "raman_active": true, "kinetic_energy": "O 48%, C 37%", "motion": "bends C₁₂H₆O₄N₂ groups"}, {"frequency_cm-1": 105, "symmetry": "Bu (⊥ b)", "relative_intensity": 0, "raman_active": false, "kinetic_energy": "C 76%, H 16%", "motion": "bends C₁₂H₆O₄N₂ groups"}, {"frequency_cm-1": 106, "symmetry": "Bg", "relative_intensity": null, "raman_active": true, "kinetic_energy": "C 52%, O 20%"}, {"frequency_cm-1": 107, "symmetry": "Bu (⊥ b)", "relative_intensity": 0, "raman_active": false, "kinetic_energy": "O 74%, C 18%", "motion": "bends C₁₂H₆O₄N₂ groups"}, {"frequency_cm-1": 108, "symmetry": "Ag", "relative_intensity": null, "raman_active": true, "kinetic_energy": "C 65%, O 24%", "motion": "turns C₁₂H₆O₄N₂ groups"}, {"frequency_cm-1": 119, "symmetry": "Bg", "relative_intensity": null, "raman_active": true, "kinetic_energy": "C 50%, Mn 30%"}, {"frequency_cm-1": 129, "symmetry": "Au (∥ b)", "relative_intensity": 0, "raman_active": false, "kinetic_energy": "O 73%, C 22%", "motion": "bends C₁₂H₆O₄N₂ groups"}, {"frequency_cm-1": 142, "symmetry": "Bg", "relative_intensity": null, "raman_active": true, "kinetic_energy": "C 73%"}, {"frequency_cm-1": 146, "symmetry": "Bg", "relative_intensity": null, "raman_active": true, "kinetic_energy": "O 63%, C 24%"}, {"frequency_cm-1": 150, "symmetry": "Au (∥ b)", "relative_intensity": 0, "raman_active": false, "kinetic_energy": "O 70%, C 22%", "motion": "bends C₁₂H₆O₄N₂ groups"}, {"frequency_cm-1": 154, "symmetry": "Bu (⊥ b)", "relative_intensity": 3, "raman_active": false, "kinetic_energy": "O 39%, Mn 37%, C 22%"}, {"frequency_cm-1": 157, "symmetry": "Ag", "relative_intensity": null, "raman_active": true, "kinetic_energy": "O 70%, C 23%", "motion": "bends C₁₂H₆O₄N₂ groups"}, {"frequency_cm-1": 169, "symmetry": "Ag", "relative_intensity": null, "raman_active": true, "kinetic_energy": "Mn 40%, C 27%, O 26%", "motion": "bends C₁₂H₆O₄N₂ groups"}, {"frequency_cm-1": 172, "symmetry": "Bu (⊥ b)", "relative_intensity": 2, "raman_active": false, "kinetic_energy": "Mn 45%, C 33%"}, {"frequency_cm-1": 179, "symmetry": "Au (∥ b)", "relative_intensity": 4, "raman_active": false, "kinetic_energy": "C 50%, Mn 26%, O 16%", "motion": "bends C₁₂H₆O₄N₂ groups"}, {"frequency_cm-1": 198, "symmetry": "Bu (⊥ b)", "relative_intensity": 2, "raman_active": false, "kinetic_energy": "C 47%, O 37%", "motion": "bends C₁₂H₆O₄N₂ groups"}, {"frequency_cm-1": 199, "symmetry": "Bg", "relative_intensity": null, "raman_active": true, "kinetic_energy": "O 40%, C 38%", "motion": "bends C₁₂H₆O₄N₂ groups"}, {"frequency_cm-1": 202, "symmetry": "Ag", "relative_intensity": null, "raman_active": true, "kinetic_energy": "C 46%, O 27%, Mn 19%", "motion": "bends C₁₂H₆O₄N₂ groups"}, {"frequency_cm-1": 205, "symmetry": "Bg", "relative_intensity": null, "raman_active": true, "kinetic_energy": "Mn 41%, C 30%, O 19%"}, {"frequency_cm-1": 207, "symmetry": "Au (∥ b)", "relative_intensity": 2, "raman_active": false, "kinetic_energy": "O 37%, C 32%, Mn 25%", "motion": "bends C₁₂H₆O₄N₂ groups"}, {"frequency_cm-1": 232, "symmetry": "Bg", "relative_intensity": null, "raman_active": true, "kinetic_energy": "C 35%, Mn 25%, N 20%", "motion": "bends C₁₂H₆O₄N₂ groups"}, {"frequency_cm-1": 236, "symmetry": "Au (∥ b)", "relative_intensity": 2, "raman_active": false, "kinetic_energy": "C 37%, O 22%, Mn 17%", "motion": "bends C₁₂H₆O₄N₂ groups"}, {"frequency_cm-1": 236, "symmetry": "Bu (⊥ b)", "relative_intensity": 2, "raman_active": false, "kinetic_energy": "C 40%, N 25%, O 16%", "motion": "bends C₁₂H₆O₄N₂ groups"}, {"frequency_cm-1": 255, "symmetry": "Ag", "relative_intensity": null, "raman_active": true, "kinetic_energy": "C 40%, O 25%", "motion": "bends C₁₂H₆O₄N₂ groups"}, {"frequency_cm-1": 269, "symmetry": "Ag", "relative_intensity": null, "raman_active": true, "kinetic_energy": "O 44%, C 27%, N 23%", "motion": "bends C₁₂H₆O₄N₂ groups"}, {"frequency_cm-1": 273, "symmetry": "Au (∥ b)", "relative_intensity": 0, "raman_active": false, "kinetic_energy": "O 40%, C 27%, N 25%", "motion": "bends C₁₂H₆O₄N₂ groups"}, {"frequency_cm-1": 290, "symmetry": "Au (∥ b)", "relative_intensity": 0, "raman_active": false, "kinetic_energy": "C 50%, O 25%, N 17%", "motion": "bends C₁₂H₆O₄N₂ groups"}, {"frequency_cm-1": 296, "symmetry": "Bu (⊥ b)", "relative_intensity": 13, "raman_active": false, "kinetic_energy": "O 50%, Mn 39%", "motion": "stretches Mn–O"}, {"frequency_cm-1": 298, "symmetry": "Bg", "relative_intensity": null, "raman_active": true, "kinetic_energy": "O 63%, Mn 27%", "motion": "stretches Mn–O"}, {"frequency_cm-1": 300, "symmetry": "Ag", "relative_intensity": null, "raman_active": true, "kinetic_energy": "C 53%, N 19%, O 19%", "motion": "bends C₁₂H₆O₄N₂ groups"}, {"frequency_cm-1": 343, "symmetry": "Ag", "relative_intensity": null, "raman_active": true, "kinetic_energy": "C 59%, O 27%", "motion": "bends C₁₂H₆O₄N₂ groups"}, {"frequency_cm-1": 346, "symmetry": "Au (∥ b)", "relative_intensity": 5, "raman_active": false, "kinetic_energy": "C 63%, O 21%", "motion": "bends C₁₂H₆O₄N₂ groups"}, {"frequency_cm-1": 375, "symmetry": "Bg", "relative_intensity": null, "raman_active": true, "kinetic_energy": "O 43%, C 39%", "motion": "bends C₁₂H₆O₄N₂ groups"}, {"frequency_cm-1": 377, "symmetry": "Bu (⊥ b)", "relative_intensity": 1, "raman_active": false, "kinetic_energy": "O 47%, C 36%", "motion": "bends C₁₂H₆O₄N₂ groups"}, {"frequency_cm-1": 414, "symmetry": "Au (∥ b)", "relative_intensity": 2, "raman_active": false, "kinetic_energy": "C 40%, O 30%, N 20%", "motion": "bends C₁₂H₆O₄N₂ groups"}, {"frequency_cm-1": 414, "symmetry": "Ag", "relative_intensity": null, "raman_active": true, "kinetic_energy": "C 40%, O 32%, N 19%", "motion": "bends C₁₂H₆O₄N₂ groups"}, {"frequency_cm-1": 417, "symmetry": "Bu (⊥ b)", "relative_intensity": 4, "raman_active": false, "kinetic_energy": "C 36%, O 32%, N 21%", "motion": "bends C₁₂H₆O₄N₂ groups"}, {"frequency_cm-1": 418, "symmetry": "Bg", "relative_intensity": null, "raman_active": true, "kinetic_energy": "C 40%, O 33%, N 21%", "motion": "bends C₁₂H₆O₄N₂ groups"}, {"frequency_cm-1": 424, "symmetry": "Bu (⊥ b)", "relative_intensity": 0, "raman_active": false, "kinetic_energy": "C 60%, H 17%, O 16%", "motion": "bends C₁₂H₆O₄N₂ groups"}, {"frequency_cm-1": 430, "symmetry": "Bg", "relative_intensity": null, "raman_active": true, "kinetic_energy": "C 63%, H 20%", "motion": "bends C₁₂H₆O₄N₂ groups"}, {"frequency_cm-1": 437, "symmetry": "Au (∥ b)", "relative_intensity": 3, "raman_active": false, "kinetic_energy": "C 40%, O 31%, N 20%", "motion": "bends C₁₂H₆O₄N₂ groups"}, {"frequency_cm-1": 437, "symmetry": "Ag", "relative_intensity": null, "raman_active": true, "kinetic_energy": "C 40%, O 33%, N 19%", "motion": "bends C₁₂H₆O₄N₂ groups"}, {"frequency_cm-1": 504, "symmetry": "Bu (⊥ b)", "relative_intensity": 0, "raman_active": false, "kinetic_energy": "C 61%, N 24%", "motion": "bends C₁₂H₆O₄N₂ groups"}, {"frequency_cm-1": 505, "symmetry": "Bg", "relative_intensity": null, "raman_active": true, "kinetic_energy": "C 62%, N 24%", "motion": "bends C₁₂H₆O₄N₂ groups"}, {"frequency_cm-1": 526, "symmetry": "Ag", "relative_intensity": null, "raman_active": true, "kinetic_energy": "C 52%, O 24%, H 16%", "motion": "bends C₁₂H₆O₄N₂ groups"}, {"frequency_cm-1": 532, "symmetry": "Au (∥ b)", "relative_intensity": 0, "raman_active": false, "kinetic_energy": "C 53%, O 25%, H 15%", "motion": "bends C₁₂H₆O₄N₂ groups"}, {"frequency_cm-1": 597, "symmetry": "Bu (⊥ b)", "relative_intensity": 0, "raman_active": false, "kinetic_energy": "C 56%, O 27%", "motion": "bends C₁₂H₆O₄N₂ groups"}, {"frequency_cm-1": 602, "symmetry": "Bg", "relative_intensity": null, "raman_active": true, "kinetic_energy": "C 53%, O 30%", "motion": "bends C₁₂H₆O₄N₂ groups"}, {"frequency_cm-1": 654, "symmetry": "Ag", "relative_intensity": null, "raman_active": true, "kinetic_energy": "C 75%, O 17%", "motion": "bends C₁₂H₆O₄N₂ groups"}, {"frequency_cm-1": 655, "symmetry": "Au (∥ b)", "relative_intensity": 0, "raman_active": false, "kinetic_energy": "C 72%, O 18%", "motion": "bends C₁₂H₆O₄N₂ groups"}, {"frequency_cm-1": 674, "symmetry": "Bu (⊥ b)", "relative_intensity": 0, "raman_active": false, "kinetic_energy": "C 89%", "motion": "bends C₁₂H₆O₄N₂ groups"}, {"frequency_cm-1": 676, "symmetry": "Bg", "relative_intensity": null, "raman_active": true, "kinetic_energy": "C 90%", "motion": "bends C₁₂H₆O₄N₂ groups"}, {"frequency_cm-1": 696, "symmetry": "Au (∥ b)", "relative_intensity": 13, "raman_active": false, "kinetic_energy": "C 62%, O 21%", "motion": "bends C₁₂H₆O₄N₂ groups"}, {"frequency_cm-1": 697, "symmetry": "Ag", "relative_intensity": null, "raman_active": true, "kinetic_energy": "C 63%, O 21%", "motion": "bends C₁₂H₆O₄N₂ groups"}, {"frequency_cm-1": 700, "symmetry": "Bu (⊥ b)", "relative_intensity": 10, "raman_active": false, "kinetic_energy": "C 58%, O 28%", "motion": "bends C₁₂H₆O₄N₂ groups"}, {"frequency_cm-1": 701, "symmetry": "Bg", "relative_intensity": null, "raman_active": true, "kinetic_energy": "C 57%, O 30%", "motion": "bends C₁₂H₆O₄N₂ groups"}, {"frequency_cm-1": 752, "symmetry": "Bu (⊥ b)", "relative_intensity": 2, "raman_active": false, "kinetic_energy": "C 70%, N 17%", "motion": "bends C₁₂H₆O₄N₂ groups"}, {"frequency_cm-1": 755, "symmetry": "Bg", "relative_intensity": null, "raman_active": true, "kinetic_energy": "C 68%, N 17%", "motion": "bends C₁₂H₆O₄N₂ groups"}, {"frequency_cm-1": 772, "symmetry": "Au (∥ b)", "relative_intensity": 0, "raman_active": false, "kinetic_energy": "C 51%, H 34%", "motion": "bends C₁₂H₆O₄N₂ groups"}, {"frequency_cm-1": 778, "symmetry": "Ag", "relative_intensity": null, "raman_active": true, "kinetic_energy": "C 50%, H 34%", "motion": "bends C₁₂H₆O₄N₂ groups"}, {"frequency_cm-1": 783, "symmetry": "Au (∥ b)", "relative_intensity": 0, "raman_active": false, "kinetic_energy": "C 68%, O 16%", "motion": "bends C₁₂H₆O₄N₂ groups"}, {"frequency_cm-1": 785, "symmetry": "Ag", "relative_intensity": null, "raman_active": true, "kinetic_energy": "C 75%", "motion": "bends C₁₂H₆O₄N₂ groups"}, {"frequency_cm-1": 789, "symmetry": "Bu (⊥ b)", "relative_intensity": 6, "raman_active": false, "kinetic_energy": "C 58%, H 30%", "motion": "bends C₁₂H₆O₄N₂ groups"}, {"frequency_cm-1": 792, "symmetry": "Bg", "relative_intensity": null, "raman_active": true, "kinetic_energy": "C 62%, H 27%", "motion": "bends C₁₂H₆O₄N₂ groups"}, {"frequency_cm-1": 801, "symmetry": "Au (∥ b)", "relative_intensity": 2, "raman_active": false, "kinetic_energy": "C 74%, O 17%", "motion": "bends C₁₂H₆O₄N₂ groups"}, {"frequency_cm-1": 805, "symmetry": "Ag", "relative_intensity": null, "raman_active": true, "kinetic_energy": "C 70%, O 22%", "motion": "bends C₁₂H₆O₄N₂ groups"}, {"frequency_cm-1": 865, "symmetry": "Bg", "relative_intensity": null, "raman_active": true, "kinetic_energy": "C 52%, O 42%", "motion": "stretches C–C"}, {"frequency_cm-1": 867, "symmetry": "Bu (⊥ b)", "relative_intensity": 0, "raman_active": false, "kinetic_energy": "C 52%, O 41%", "motion": "stretches C–C"}, {"frequency_cm-1": 886, "symmetry": "Bu (⊥ b)", "relative_intensity": 5, "raman_active": false, "kinetic_energy": "H 59%, C 39%", "motion": "bends C₁₂H₆O₄N₂ groups"}, {"frequency_cm-1": 888, "symmetry": "Au (∥ b)", "relative_intensity": 0, "raman_active": false, "kinetic_energy": "H 62%, C 37%", "motion": "bends C₁₂H₆O₄N₂ groups"}, {"frequency_cm-1": 894, "symmetry": "Bg", "relative_intensity": null, "raman_active": true, "kinetic_energy": "H 65%, C 33%", "motion": "bends C₁₂H₆O₄N₂ groups"}, {"frequency_cm-1": 897, "symmetry": "Ag", "relative_intensity": null, "raman_active": true, "kinetic_energy": "H 63%, C 35%", "motion": "bends C₁₂H₆O₄N₂ groups"}, {"frequency_cm-1": 924, "symmetry": "Bg", "relative_intensity": null, "raman_active": true, "kinetic_energy": "H 66%, C 33%", "motion": "bends C₁₂H₆O₄N₂ groups"}, {"frequency_cm-1": 925, "symmetry": "Au (∥ b)", "relative_intensity": 0, "raman_active": false, "kinetic_energy": "C 48%, H 32%", "motion": "bends C₁₂H₆O₄N₂ groups"}, {"frequency_cm-1": 925, "symmetry": "Ag", "relative_intensity": null, "raman_active": true, "kinetic_energy": "C 46%, H 35%", "motion": "bends C₁₂H₆O₄N₂ groups"}, {"frequency_cm-1": 926, "symmetry": "Bu (⊥ b)", "relative_intensity": 2, "raman_active": false, "kinetic_energy": "H 67%, C 32%", "motion": "bends C₁₂H₆O₄N₂ groups"}, {"frequency_cm-1": 940, "symmetry": "Ag", "relative_intensity": null, "raman_active": true, "kinetic_energy": "C 46%, H 32%"}, {"frequency_cm-1": 940, "symmetry": "Au (∥ b)", "relative_intensity": 0, "raman_active": false, "kinetic_energy": "C 46%, H 33%", "motion": "bends C₁₂H₆O₄N₂ groups"}, {"frequency_cm-1": 1014, "symmetry": "Bu (⊥ b)", "relative_intensity": 1, "raman_active": false, "kinetic_energy": "C 47%, N 29%, H 24%", "motion": "bends C₁₂H₆O₄N₂ groups"}, {"frequency_cm-1": 1015, "symmetry": "Bg", "relative_intensity": null, "raman_active": true, "kinetic_energy": "C 51%, N 36%"}, {"frequency_cm-1": 1016, "symmetry": "Au (∥ b)", "relative_intensity": 2, "raman_active": false, "kinetic_energy": "H 57%, C 35%", "motion": "bends C₁₂H₆O₄N₂ groups"}, {"frequency_cm-1": 1019, "symmetry": "Bu (⊥ b)", "relative_intensity": 0, "raman_active": false, "kinetic_energy": "H 55%, C 35%", "motion": "bends C₁₂H₆O₄N₂ groups"}, {"frequency_cm-1": 1019, "symmetry": "Ag", "relative_intensity": null, "raman_active": true, "kinetic_energy": "H 54%, C 35%", "motion": "bends C₁₂H₆O₄N₂ groups"}, {"frequency_cm-1": 1021, "symmetry": "Bg", "relative_intensity": null, "raman_active": true, "kinetic_energy": "H 66%, C 31%", "motion": "bends C₁₂H₆O₄N₂ groups"}, {"frequency_cm-1": 1024, "symmetry": "Ag", "relative_intensity": null, "raman_active": true, "kinetic_energy": "C 51%, N 25%, H 24%"}, {"frequency_cm-1": 1024, "symmetry": "Au (∥ b)", "relative_intensity": 0, "raman_active": false, "kinetic_energy": "C 52%, N 27%, H 21%"}, {"frequency_cm-1": 1089, "symmetry": "Bu (⊥ b)", "relative_intensity": 0, "raman_active": false, "kinetic_energy": "H 51%, C 47%", "motion": "bends C₁₂H₆O₄N₂ groups"}, {"frequency_cm-1": 1090, "symmetry": "Bg", "relative_intensity": null, "raman_active": true, "kinetic_energy": "H 52%, C 46%", "motion": "bends C₁₂H₆O₄N₂ groups"}, {"frequency_cm-1": 1110, "symmetry": "Ag", "relative_intensity": null, "raman_active": true, "kinetic_energy": "H 62%, C 31%", "motion": "bends C₁₂H₆O₄N₂ groups"}, {"frequency_cm-1": 1113, "symmetry": "Au (∥ b)", "relative_intensity": 0, "raman_active": false, "kinetic_energy": "H 62%, C 31%", "motion": "bends C₁₂H₆O₄N₂ groups"}, {"frequency_cm-1": 1129, "symmetry": "Bg", "relative_intensity": null, "raman_active": true, "kinetic_energy": "H 63%, C 27%", "motion": "bends C₁₂H₆O₄N₂ groups"}, {"frequency_cm-1": 1129, "symmetry": "Bu (⊥ b)", "relative_intensity": 0, "raman_active": false, "kinetic_energy": "H 63%, C 27%", "motion": "bends C₁₂H₆O₄N₂ groups"}, {"frequency_cm-1": 1166, "symmetry": "Au (∥ b)", "relative_intensity": 1, "raman_active": false, "kinetic_energy": "H 47%, C 42%"}, {"frequency_cm-1": 1167, "symmetry": "Ag", "relative_intensity": null, "raman_active": true, "kinetic_energy": "H 47%, C 42%"}, {"frequency_cm-1": 1178, "symmetry": "Bg", "relative_intensity": null, "raman_active": true, "kinetic_energy": "C 65%, H 20%"}, {"frequency_cm-1": 1179, "symmetry": "Bu (⊥ b)", "relative_intensity": 0, "raman_active": false, "kinetic_energy": "C 64%, H 21%"}, {"frequency_cm-1": 1294, "symmetry": "Au (∥ b)", "relative_intensity": 0, "raman_active": false, "kinetic_energy": "H 60%, C 35%", "motion": "bends C₁₂H₆O₄N₂ groups"}, {"frequency_cm-1": 1297, "symmetry": "Ag", "relative_intensity": null, "raman_active": true, "kinetic_energy": "H 60%, C 36%", "motion": "bends C₁₂H₆O₄N₂ groups"}, {"frequency_cm-1": 1301, "symmetry": "Bu (⊥ b)", "relative_intensity": 3, "raman_active": false, "kinetic_energy": "C 48%, N 32%, H 19%", "motion": "stretches C–N antisymmetrically"}, {"frequency_cm-1": 1304, "symmetry": "Bg", "relative_intensity": null, "raman_active": true, "kinetic_energy": "C 44%, N 31%, H 24%"}, {"frequency_cm-1": 1317, "symmetry": "Ag", "relative_intensity": null, "raman_active": true, "kinetic_energy": "C 67%, H 28%"}, {"frequency_cm-1": 1317, "symmetry": "Bu (⊥ b)", "relative_intensity": 0, "raman_active": false, "kinetic_energy": "H 51%, C 45%", "motion": "bends C₁₂H₆O₄N₂ groups"}, {"frequency_cm-1": 1319, "symmetry": "Au (∥ b)", "relative_intensity": 3, "raman_active": false, "kinetic_energy": "C 67%, H 28%"}, {"frequency_cm-1": 1319, "symmetry": "Bg", "relative_intensity": null, "raman_active": true, "kinetic_energy": "C 49%, H 46%", "motion": "bends C₁₂H₆O₄N₂ groups"}, {"frequency_cm-1": 1326, "symmetry": "Ag", "relative_intensity": null, "raman_active": true, "kinetic_energy": "C 60%, N 36%", "motion": "stretches C–N antisymmetrically"}, {"frequency_cm-1": 1326, "symmetry": "Au (∥ b)", "relative_intensity": 0, "raman_active": false, "kinetic_energy": "C 59%, N 37%", "motion": "stretches C–N antisymmetrically"}, {"frequency_cm-1": 1389, "symmetry": "Au (∥ b)", "relative_intensity": 52, "raman_active": false, "kinetic_energy": "C 58%, O 28%", "motion": "stretches C–O symmetrically"}, {"frequency_cm-1": 1395, "symmetry": "Ag", "relative_intensity": null, "raman_active": true, "kinetic_energy": "C 58%, O 28%", "motion": "stretches C–O symmetrically"}, {"frequency_cm-1": 1402, "symmetry": "Bg", "relative_intensity": null, "raman_active": true, "kinetic_energy": "C 64%, O 29%", "motion": "stretches C–O symmetrically"}, {"frequency_cm-1": 1403, "symmetry": "Bu (⊥ b)", "relative_intensity": 19, "raman_active": false, "kinetic_energy": "C 63%, O 33%", "motion": "stretches C–O symmetrically"}, {"frequency_cm-1": 1421, "symmetry": "Bu (⊥ b)", "relative_intensity": 15, "raman_active": false, "kinetic_energy": "C 69%, H 24%", "motion": "stretches C–C"}, {"frequency_cm-1": 1421, "symmetry": "Bg", "relative_intensity": null, "raman_active": true, "kinetic_energy": "C 69%, H 22%", "motion": "stretches C–C"}, {"frequency_cm-1": 1435, "symmetry": "Au (∥ b)", "relative_intensity": 5, "raman_active": false, "kinetic_energy": "C 79%", "motion": "stretches C–C"}, {"frequency_cm-1": 1435, "symmetry": "Ag", "relative_intensity": null, "raman_active": true, "kinetic_energy": "C 78%", "motion": "stretches C–C"}, {"frequency_cm-1": 1501, "symmetry": "Ag", "relative_intensity": null, "raman_active": true, "kinetic_energy": "C 59%, H 35%"}, {"frequency_cm-1": 1503, "symmetry": "Au (∥ b)", "relative_intensity": 0, "raman_active": false, "kinetic_energy": "C 59%, H 35%"}, {"frequency_cm-1": 1503, "symmetry": "Bu (⊥ b)", "relative_intensity": 4, "raman_active": false, "kinetic_energy": "C 55%, H 37%"}, {"frequency_cm-1": 1504, "symmetry": "Bg", "relative_intensity": null, "raman_active": true, "kinetic_energy": "C 55%, H 38%"}, {"frequency_cm-1": 1568, "symmetry": "Ag", "relative_intensity": null, "raman_active": true, "kinetic_energy": "C 78%"}, {"frequency_cm-1": 1571, "symmetry": "Au (∥ b)", "relative_intensity": 1, "raman_active": false, "kinetic_energy": "C 81%", "motion": "stretches C–C"}, {"frequency_cm-1": 1576, "symmetry": "Bu (⊥ b)", "relative_intensity": 100, "raman_active": false, "kinetic_energy": "C 75%"}, {"frequency_cm-1": 1583, "symmetry": "Bg", "relative_intensity": null, "raman_active": true, "kinetic_energy": "C 80%", "motion": "stretches C–C"}, {"frequency_cm-1": 1597, "symmetry": "Bu (⊥ b)", "relative_intensity": 63, "raman_active": false, "kinetic_energy": "C 80%"}, {"frequency_cm-1": 1604, "symmetry": "Ag", "relative_intensity": null, "raman_active": true, "kinetic_energy": "C 77%, O 19%", "motion": "stretches C–O antisymmetrically"}, {"frequency_cm-1": 1610, "symmetry": "Bg", "relative_intensity": null, "raman_active": true, "kinetic_energy": "C 75%, O 24%", "motion": "stretches C–O antisymmetrically"}, {"frequency_cm-1": 1623, "symmetry": "Au (∥ b)", "relative_intensity": 5, "raman_active": false, "kinetic_energy": "C 86%", "motion": "stretches C–C antisymmetrically"}, {"frequency_cm-1": 1624, "symmetry": "Ag", "relative_intensity": null, "raman_active": true, "kinetic_energy": "C 85%", "motion": "stretches C–C antisymmetrically"}, {"frequency_cm-1": 1631, "symmetry": "Bu (⊥ b)", "relative_intensity": 7, "raman_active": false, "kinetic_energy": "C 88%", "motion": "stretches C–C antisymmetrically"}, {"frequency_cm-1": 1632, "symmetry": "Bg", "relative_intensity": null, "raman_active": true, "kinetic_energy": "C 88%", "motion": "stretches C–C antisymmetrically"}, {"frequency_cm-1": 1656, "symmetry": "Au (∥ b)", "relative_intensity": 0, "raman_active": false, "kinetic_energy": "C 72%, O 27%", "motion": "stretches C–O antisymmetrically"}, {"frequency_cm-1": 3177, "symmetry": "Au (∥ b)", "relative_intensity": 12, "raman_active": false, "kinetic_energy": "H 92%", "motion": "stretches C–H"}, {"frequency_cm-1": 3177, "symmetry": "Bu (⊥ b)", "relative_intensity": 1, "raman_active": false, "kinetic_energy": "H 92%", "motion": "stretches C–H"}, {"frequency_cm-1": 3177, "symmetry": "Ag", "relative_intensity": null, "raman_active": true, "kinetic_energy": "H 92%", "motion": "stretches C–H"}, {"frequency_cm-1": 3177, "symmetry": "Bg", "relative_intensity": null, "raman_active": true, "kinetic_energy": "H 92%", "motion": "stretches C–H"}, {"frequency_cm-1": 3188, "symmetry": "Bu (⊥ b)", "relative_intensity": 0, "raman_active": false, "kinetic_energy": "H 91%", "motion": "stretches C–H"}, {"frequency_cm-1": 3188, "symmetry": "Au (∥ b)", "relative_intensity": 3, "raman_active": false, "kinetic_energy": "H 91%", "motion": "stretches C–H"}, {"frequency_cm-1": 3190, "symmetry": "Bg", "relative_intensity": null, "raman_active": true, "kinetic_energy": "H 91%", "motion": "stretches C–H"}, {"frequency_cm-1": 3190, "symmetry": "Ag", "relative_intensity": null, "raman_active": true, "kinetic_energy": "H 91%", "motion": "stretches C–H"}, {"frequency_cm-1": 3195, "symmetry": "Bu (⊥ b)", "relative_intensity": 0, "raman_active": false, "kinetic_energy": "H 92%", "motion": "stretches C–H"}, {"frequency_cm-1": 3195, "symmetry": "Bg", "relative_intensity": null, "raman_active": true, "kinetic_energy": "H 92%", "motion": "stretches C–H"}, {"frequency_cm-1": 3209, "symmetry": "Ag", "relative_intensity": null, "raman_active": true, "kinetic_energy": "H 92%", "motion": "stretches C–H"}, {"frequency_cm-1": 3209, "symmetry": "Au (∥ b)", "relative_intensity": 0, "raman_active": false, "kinetic_energy": "H 92%", "motion": "stretches C–H"}]}, "structure": {"cell": {"a": 12.084, "b": 14.621, "c": 8.944, "beta": 132.87}, "sites": [["Mn", "4e", 0, 0.034, 0.25], ["C", "8f", 0.0604, 0.244, 0.249], ["C", "8f", 0.133, 0.3247, 0.2762], ["C", "8f", 0.1787, 0.0886, 0.7007], ["C", "8f", 0.2022, 0.1626, 0.209], ["C", "8f", 0.2274, 0.2587, 0.7782], ["C", "8f", 0.2405, 0.324, 0.2621], ["O", "8f", 0.1413, 0.0748, 0.7994], ["O", "8f", 0.1569, 0.0347, 0.5727], ["N", "8f", 0.0988, 0.163, 0.2233], ["H", "8f", 0.1104, 0.3882, 0.3131], ["H", "8f", 0.1462, 0.2621, 0.794], ["H", "8f", 0.2261, 0.0964, 0.1823]], "relaxed_in": "r²SCAN+rVV10", "starting_structure": "a measured one from the Crystallography Open Database"}, "ground_state": {"method": "r²SCAN+rVV10", "program": "dft", "energy_above_hull_meV_per_atom": 219, "magnetic_order": "antiferromagnetic"}, "notes_on_the_results": {"notes": ["The Born charges, as means over directions and each element's atoms, are 2.48 for Mn, 0.32 for C, −1.48 for O, −0.61 for N and 0.14 for H. A line's dipole needn't follow from the mean Born charges, since their principal values run from −0.96 to 3.03 for C, from −2.90 to −0.45 for O, from −0.91 to −0.40 for N and from −0.05 to 0.47 for H.", "The lowest vibration at Γ, at 32 cm⁻¹, is too near zero to tell whether the crystal would distort."]}, "run_times": {"this_property": ["r²SCAN+rVV10 finite-difference Γ-point phonons with their ground state (50 atoms, 48 k-points, spin-polarised): 2.3 h on 16 vCPUs (Intel Xeon).", "r²SCAN+rVV10 single point with Berry-phase polarisation, 76 runs (50 atoms, 5×5×5 k-mesh, spin-polarised): 49 s to 5.5 min each on 16 vCPUs, summing to 3.0 h.", "HSE06 single point (50 atoms, 16 k-points, spin-polarised): 3.2 min on 16 vCPUs (Intel Xeon).", "HSE06 DFPT permittivity and Born charges with their ground state (50 atoms, 16 k-points, further k-points of its own for the field's response, spin-polarised): 20 min on 32 vCPUs (Intel Xeon).", "Together these used 97 vCPU-hours."]}}